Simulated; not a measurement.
{"formula": "Cs2CdZn3F12", "space_group": "R-3m", "property": "relaxed structure and formation energy", "method": {"name": "r²SCAN", "program": "dft", "known_error": "On oxides and halides in our tests, it missed measured formation enthalpies by 0.07 eV per atom and volumes by 1% on average. Its competing phases and elements may have used any of our builds. Put on one zero, their energies agreed within 0.13 meV per atom in nine of ten, but about one magnetic run in fifty ended in another state."}, "notes": ["A learned potential took the relaxation's first steps, and DFT finished it. No distortion of lower symmetry was looked for, except any that an order of spins or orbitals brings, so the crystal may be unstable against one.", "The hull is built from a list of measured and predicted phases of these elements, in the same method. Most of those were relaxed by a learned potential and then loosely by DFT, which in a few left the potential's cell as it was.", "The states at the Fermi level are averaged over about 0.1 eV.", "A label such as F1 counts that element's sites, in the structure's order.", "The formation energy is relative to bcc Cs, hcp Cd, hcp Zn and F₂ molecules.", "Our list of phases has no other structure of this formula, so none was compared.", "Without a U, r²SCAN can turn an insulating oxide or halide with moments into a metal.", "r²SCAN can give a metal moments that are too large, or that the real one lacks, and can choose the wrong order."], "structure": {"cell": {"a": 7.411, "c": 18.218}, "sites": [["Cs", "6c", 0, 0, 0.3842], ["Cd", "3a", 0, 0, 0], ["Zn", "9d", 0.5, 0, 0.5], ["F", "18h", 0.1287, 0.8713, 0.1778], ["F", "18h", 0.147, 0.853, 0.9386]], "relaxed_in": "r²SCAN", "before_relaxation": {"source": "a calculated one from the Alexandria database", "space_group": "R-3m", "cell": {"a": 7.529, "c": 18.697}, "sites": [["Cs", "6c", 0, 0, 0.3824], ["Cd", "3a", 0, 0, 0], ["Zn", "9d", 0.5, 0, 0.5], ["F", "18h", 0.1293, 0.8707, 0.1791], ["F", "18h", 0.1459, 0.8541, 0.9389]]}}, "values": {"formation_energy_eV_per_atom": -2.441, "energy_above_hull_meV_per_atom": 10, "cohesive_energy_eV_per_atom": 3.41, "band_gap_eV": 0.0, "states_at_fermi_level_per_eV_per_atom": 0.23, "unenhanced_sommerfeld_coefficient_mJ_per_K2_per_mol_of_atoms": 0.55, "density_g_per_cm3": 4.61, "volume_Å3_per_atom": 16.05, "magnetic_order": "ferromagnetic", "kind_of_order_is_decided_in_this_method": true, "net_moment_μB_per_formula_unit": 2.0, "dimensions_of_bonding": 3, "is_polar": false, "nearest_neighbours_Å": {"Zn–F": 1.93, "Cd–F": 2.19, "Cs–F": 3.15}, "neighbours": {"Cs": "9 F (3 at 3.15, 3 at 3.25 and 3 at 3.50 Å) [6 more F at 3.72 Å]", "Cd": "6 F at 2.19 Å [CdF₆ octahedron, angles 84 to 96°]", "Zn": "6 F (2 at 1.93 and 4 at 1.95 Å) [ZnF₆ octahedron, angles 86 to 94°]", "F1": "2 Zn at 1.95 Å (143° apart) and 2 Cs at 3.25 and 3.50 Å", "F2": "1 Zn at 1.93 Å, 1 Cd at 2.19 Å (Zn–F–Cd 128°) and 1 Cs at 3.15 Å"}, "shortest_distances_of_other_pairs_Å": {"Zn–Zn": 3.71, "Cd–Zn": 3.71}, "lowest_mixture_of_other_formulas": [{"formula": "CsZn2F6", "space_group": "Fd-3m", "share_of_atoms": 0.75, "formation_energy_eV_per_atom": -2.483, "structure_is_by_analogy": true}, {"formula": "CdF2", "space_group": "Fm-3m", "share_of_atoms": 0.125, "formation_energy_eV_per_atom": -2.495, "structure_is_from": "the Materials Project"}, {"formula": "CsCdF3", "space_group": "Pm-3m", "share_of_atoms": 0.069, "formation_energy_eV_per_atom": -2.729, "structure_is_from": "the Materials Project"}, {"formula": "CsF3", "space_group": "R-3m", "share_of_atoms": 0.056, "formation_energy_eV_per_atom": -1.58, "structure_is_from": "our own calculations"}], "energy_above_that_mixture_meV_per_atom": 10}, "notes_on_the_results": {"notes": ["Through its 6 F, Cd shares corners with 6 Zn. Through its 6 F, Zn shares corners with 2 Cd and 4 Zn (Zn–F–Zn 143°). That count leaves out Cs.", "The relaxed crystal is itself among the listed phases, one from Alexandria.", "Its Fermi level lies about 0.6 eV below a gap of about 5.0 eV, with 2 holes between them for every 18 atoms."]}, "run_times": {"relaxation_and_ground_state": ["The learned potential PET-MAD, first guess at the structure, which DFT may not use (18 atoms): 19 s on 4 vCPUs (Intel Xeon).", "r²SCAN single point, 3 runs (18 atoms): from 15 s (4×4×4 k-mesh, light settings) to 25 s (4×4×4 k-mesh, spin-polarised, light settings) on 4 vCPUs (Intel Xeon), summing to 58 s.", "r²SCAN single point, 8 runs (spin-polarised): from 6 s (36 atoms, 32 k-points, light settings) to 24 s (18 atoms, 7×7×7 k-mesh) on 16 vCPUs, summing to 2.0 min.", "r²SCAN relaxation (18 atoms, 5×5×5 k-mesh, spin-polarised, 5 steps): 22 s on 16 vCPUs (Intel Xeon).", "r²SCAN single point with band energies, 2 runs (18 atoms, 400 k-points, spin-polarised): 10 s (bands at 4 k-points) and 17 s (bands at 101 k-points) on 16 vCPUs (AMD EPYC).", "Together these used 50 vCPU-minutes."]}}